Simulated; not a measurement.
{"formula": "ZrH2", "space_group": "I4/mmm", "property": "Bader charges", "method": {"name": "r²SCAN, with Bader's analysis of the density", "program": "our DFT code", "known_error": "In our tests on over 100 crystals, our DFT code's and VASP's mean charges of an element differed by 0.01 e in the median, and by about 0.3 e at most, in perchlorates, where our DFT code's match a calculation with all the electrons."}, "notes": ["A Bader charge is not an oxidation state: in a salt it's usually smaller, and in an alloy it also counts how the atoms share the space.", "Our own script averages the atoms' charges, and gives any maximum of the density on a bond between two like atoms of a non-metal or metalloid to those atoms.", "Electrons between the atoms, as in an electride, count as an atom's unless the density has a maximum there."], "values": {"mean_charges_e": {"Zr": 1.6, "H": -0.8}, "mean_basin_volumes_Å3": {"Zr": 14.3, "H": 6.6}}, "structure": {"cell": {"a": 3.521, "c": 4.433}, "sites": [["Zr", "2a", 0, 0, 0], ["H", "4d", 0, 0.5, 0.25]], "relaxed_in": "r²SCAN", "starting_structure": "a measured one, of the deuterated compound, from the Crystallography Open Database"}, "ground_state": {"method": "r²SCAN", "program": "our DFT code", "energy_above_hull_meV_per_atom": 0, "magnetic_order": "none"}, "run_times": {"this_property": ["Our DFT code, r²SCAN single point with Bader charges (3 atoms, 20×20×20 k-mesh): 4 s on 4 vCPUs (AMD EPYC)."]}}